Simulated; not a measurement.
{"material": "amorphous Si₀.₆La₀.₄O₁.₈ on monolayer MoS₂", "family": "amorphous insulators on monolayer channels", "design": {"channel": "MoS2", "host": "Si", "guest": "La", "share": 0.4, "nitrogen": 0}, "what": "one periodic stack of amorphous Si₀.₆La₀.₄O₁.₈ and monolayer MoS₂, with two interfaces", "formula": "La16Mo12H8O76S24Si24", "method": "A stack is periodic, with one perfect trigonal prismatic sheet of 12 formula units between the two faces of a film of the insulator. The film was melted and quenched alone by the learned potential PET-MAD, with every mass set to 25 u, and four hydrogens on each face, which extra anions balance (two H₂O in an oxide). Restraints kept it within 21 Å, the anions apart, and each hydrogen on an anion near its face. That potential, with D3's dispersion, laid the sheet on the film and set the stack's height. Then r²SCAN+rVV10 relaxed its atoms for up to about eight steps at Γ, and r²SCAN at one other k-point lined up the sheet and the film's middle by the potentials at their atoms. The insulator's edges are medians over 6 cells of the glass alone, which PET-MAD quenched and r²SCAN relaxed. They are from PBE0 with 1/ε∞ of exact exchange, in one snapshot of PET-MAD's zero-point and 300 K vibrations. The sheet is cut from the 2H crystal, as r²SCAN+rVV10 relaxes that. Its edges are the free sheet's in HSE06, each moved as spin–orbit coupling moves r²SCAN's. The code is our DFT code, but for the crystal, the spin–orbit shifts and the glass's ε∞, which are VASP's.", "check_against_measurements": {"summary": "This method failed its check, against 20 barriers for holes by photoemission on MoS₂ and WS₂ of one or more layers. A change of insulator was 1.31 eV off (root mean square), where 0.5 was allowed and predicting no change gives 1.28. The values were 1.0 eV off, and the worst, one each of TiO₂ and ZnO, 2.5 eV. Three changes of channel on silica were 0.95 eV off, against 0.57. Six conduction edges by internal photoemission were from 0.4 eV too low to 1.4 eV too high. These figures are from before hydrogen was tethered to the anions in the melt. The channel's gap, which the barrier for electrons subtracts, is unchecked, as are the density, the permittivity and the bonds.", "properties": {}}, "caveats": ["The barriers rest on the dipoles of the film's faces, which the potential and the assumed amount of hydrogen set, and the standard errors leave that out. The potential feels no long-range field, and nothing keeps a film unpolarised. So a stack's barriers are for the film's middle, between faces whose own can differ by 2 eV. An insulator that is grown on a sheet may meet it quite differently, and its screening of the sheet's gap isn't included.", "A stack has a gap if r²SCAN gives it over 0.3 eV at its one k-point. The others are averaged in, and the mean is unsound if they are the majority.", "By our own rule, a cell is partly crystallised if its cations' strongest Bragg peak is over half a perfect crystal's. Glassy ones have 0.15 to 0.4 of it, and some lie between.", "The hybrid's gaps of these glasses can miss those of real films by about 2 eV either way. Silica's is 9.9 eV against a measured 8.9 (Afanas'ev and Stesmans, 2000).", "The quick quench leaves defects in some films, such as molecules of water, or silicon with under four anions."], "against_photoemission": "This very pair wasn't compared. In the check's SiO₂ on monolayer MoS₂, the insulator's conduction edge over the channel's valence edge is 1.41 eV above one group's measured value. In the check's SiO₂ on multilayer MoS₂, the insulator's conduction edge over the channel's valence edge is 0.97 eV above one group's measured value. This design may miss by another amount.", "this_stack": {"electron_barrier_ev": 2.959, "hole_barrier_ev": 2.307, "r2scan_gap_at_one_k_point_ev": 2.122}, "mean_of_all_stacks": {"electron_barrier_ev": 3.335, "hole_barrier_ev": 1.93, "percent_with_a_gap": 100.0}, "partly_crystallised": false, "strongest_bragg_peak_of_the_cations": 0.171, "closest_pair_across_without_hydrogen": {"atoms": "S–O", "angstrom": 3.04}, "hydrogens_on_no_anion": 0, "oxygens_with_two_or_more_hydrogens": 0, "silicons_with_under_four_anions": 0, "quench_ps": 15.0, "structure_from_learned_potential": {"lattice_angstrom": [[11.0, 0.0, 0.0], [-5.5, 9.526, 0.0], [0.0, 0.0, 26.631]], "sites_fractional": [["Mo", 0.1607, 0.6625, 0.0667], ["S", 0.8291, 0.3292, 0.0085], ["S", 0.8265, 0.3286, 0.1254], ["Mo", 0.3286, 0.9971, 0.0659], ["S", 0.9943, 0.6619, 0.0083], ["S", 0.9936, 0.662, 0.1248], ["Mo", 0.1611, 0.1626, 0.0671], ["S", 0.8279, 0.8292, 0.0083], ["S", 0.8282, 0.8292, 0.1251], ["Mo", 0.3296, 0.4962, 0.0675], ["S", 0.9952, 0.1628, 0.0089], ["S", 0.9943, 0.1616, 0.1256], ["Mo", 0.4964, 0.8294, 0.0663], ["S", 0.1617, 0.4953, 0.0102], ["S", 0.162, 0.4967, 0.1256], ["Mo", 0.4956, 0.3293, 0.0667], ["S", 0.1609, 0.9969, 0.0082], ["S", 0.1619, 0.9958, 0.1249], ["Mo", 0.6625, 0.6627, 0.0667], ["S", 0.3277, 0.3294, 0.0089], ["S", 0.3287, 0.3288, 0.1254], ["Mo", 0.8284, 0.9956, 0.0668], ["S", 0.4953, 0.6617, 0.0085], ["S", 0.497, 0.6642, 0.1252], ["Mo", 0.6619, 0.1624, 0.0665], ["S", 0.3281, 0.8287, 0.008], ["S", 0.3288, 0.8307, 0.1237], ["Mo", 0.8277, 0.495, 0.0667], ["S", 0.496, 0.1635, 0.0078], ["S", 0.4951, 0.1622, 0.1245], ["Mo", 0.994, 0.8289, 0.0665], ["S", 0.6623, 0.4963, 0.0083], ["S", 0.6621, 0.4962, 0.1251], ["Mo", 0.9937, 0.3279, 0.0675], ["S", 0.663, 0.9963, 0.0081], ["S", 0.6617, 0.9963, 0.1249], ["La", 0.2693, 0.1839, 0.5073], ["La", 0.5275, 0.3737, 0.3047], ["O", 0.4662, 0.4758, 0.379], ["O", 0.107, 0.3109, 0.7418], ["O", 0.1446, 0.2877, 0.5588], ["O", 0.3861, 0.9716, 0.2281], ["O", 0.7603, 0.849, 0.7031], ["O", 0.1599, 0.4725, 0.9018], ["O", 0.6562, 0.1087, 0.6775], ["O", 0.8397, 0.9002, 0.4158], ["O", 0.2514, 0.7322, 0.736], ["La", 0.7588, 0.5963, 0.706], ["O", 0.9715, 0.4975, 0.5739], ["O", 0.236, 0.5719, 0.811], ["La", 0.2779, 0.9404, 0.3703], ["O", 0.6329, 0.0603, 0.366], ["O", 0.5721, 0.258, 0.2426], ["O", 0.2392, 0.3088, 0.4373], ["Si", 0.3375, 0.6665, 0.7662], ["O", 0.8642, 0.1012, 0.3178], ["O", 0.213, 0.7093, 0.5479], ["La", 0.8852, 0.3248, 0.488], ["Si", 0.8218, 0.3812, 0.6005], ["O", 0.0988, 0.5095, 0.465], ["O", 0.5645, 0.334, 0.6898], ["Si", 0.2227, 0.584, 0.4241], ["O", 0.4236, 0.1081, 0.314], ["La", 0.3659, 0.6145, 0.3112], ["O", 0.1613, 0.6494, 0.6454], ["O", 0.7363, 0.6457, 0.3363], ["Si", 0.4869, 0.3337, 0.7418], ["O", 0.025, 0.5859, 0.8516], ["O", 0.6373, 0.1897, 0.4494], ["O", 0.4536, 0.2022, 0.7783], ["Si", 0.4926, 0.0912, 0.483], ["O", 0.436, 0.961, 0.6252], ["Si", 0.2538, 0.3944, 0.7112], ["La", 0.0608, 0.2422, 0.3632], ["O", 0.9124, 0.161, 0.6706], ["Si", 0.6497, 0.7991, 0.6581], ["Si", 0.1114, 0.9109, 0.6172], ["O", 0.6374, 0.8383, 0.3178], ["O", 0.3289, 0.3034, 0.7245], ["O", 0.1852, 0.4988, 0.3708], ["O", 0.0017, 0.3346, 0.8291], ["O", 0.2466, 0.7413, 0.4188], ["O", 0.3846, 0.9541, 0.8215], ["Si", 0.5055, 0.9638, 0.6793], ["Si", 0.2803, 0.3977, 0.5924], ["O", 0.158, 0.8736, 0.672], ["O", 0.8989, 0.8022, 0.7638], ["O", 0.4981, 0.9579, 0.5032], ["O", 0.786, 0.2382, 0.5714], ["O", 0.2913, 0.683, 0.2288], ["Si", 0.8482, 0.9127, 0.479], ["Si", 0.9988, 0.9217, 0.4108], ["Si", 0.9657, 0.2482, 0.7778], ["O", 0.1166, 0.7937, 0.2393], ["La", 0.9098, 0.0933, 0.5907], ["O", 0.3685, 0.5911, 0.4431], ["La", 0.4531, 0.8092, 0.5661], ["O", 0.9819, 0.6339, 0.7171], ["O", 0.4887, 0.1929, 0.5265], ["O", 0.3766, 0.5586, 0.5729], ["O", 0.0291, 0.7541, 0.589], ["Si", 0.3894, 0.4541, 0.4333], ["O", 0.0237, 0.9525, 0.4747], ["La", 0.7269, 0.8339, 0.8061], ["O", 0.9107, 0.083, 0.7836], ["La", 0.6059, 0.562, 0.559], ["O", 0.3918, 0.3389, 0.5843], ["O", 0.2975, 0.797, 0.3078], ["O", 0.8505, 0.0473, 0.5018], ["O", 0.6706, 0.337, 0.3684], ["La", 0.0172, 0.7803, 0.8307], ["O", 0.4239, 0.9962, 0.7227], ["O", 0.9312, 0.9261, 0.8642], ["Si", 0.1362, 0.7214, 0.6962], ["O", 0.8472, 0.3666, 0.6594], ["O", 0.3461, 0.5555, 0.7271], ["O", 0.4985, 0.4545, 0.4753], ["Si", 0.5064, 0.1006, 0.263], ["O", 0.2277, 0.3822, 0.6507], ["Si", 0.3605, 0.0315, 0.7735], ["O", 0.8681, 0.2742, 0.4013], ["Si", 0.0984, 0.6504, 0.5914], ["O", 0.7598, 0.667, 0.8484], ["O", 0.8472, 0.2689, 0.7481], ["O", 0.8173, 0.8192, 0.2569], ["O", 0.8505, 0.521, 0.4739], ["La", 0.718, 0.5611, 0.4169], ["La", 0.0691, 0.7144, 0.4808], ["La", 0.4815, 0.1963, 0.6168], ["O", 0.7061, 0.4294, 0.5944], ["O", 0.5468, 0.5994, 0.2726], ["Si", 0.7022, 0.2179, 0.3912], ["O", 0.5173, 0.8216, 0.6776], ["O", 0.754, 0.7577, 0.5014], ["O", 0.351, 0.0507, 0.4499], ["O", 0.1103, 0.0457, 0.3768], ["Si", 0.6972, 0.0135, 0.3175], ["O", 0.2578, 0.3529, 0.2966], ["O", 0.4877, 0.7811, 0.7873], ["O", 0.195, 0.9807, 0.7717], ["Si", 0.1018, 0.4965, 0.8484], ["Si", 0.6921, 0.7276, 0.2965], ["La", 0.0216, 0.0098, 0.7227], ["O", 0.6198, 0.0464, 0.2717], ["O", 0.233, 0.028, 0.5826], ["O", 0.6879, 0.8802, 0.6034], ["Si", 0.2737, 0.8174, 0.2492], ["O", 0.0014, 0.9614, 0.6314], ["O", 0.0053, 0.7804, 0.4029], ["Si", 0.8179, 0.2249, 0.6899], ["O", 0.6155, 0.6402, 0.6438], ["O", 0.5873, 0.4863, 0.7657], ["H", 0.8878, 0.792, 0.2544], ["H", 0.2704, 0.6487, 0.1946], ["H", 0.2243, 0.3177, 0.2633], ["H", 0.1129, 0.8471, 0.2111], ["H", 0.2327, 0.5563, 0.9171], ["H", 0.4323, 0.9008, 0.8143], ["H", 0.9838, 0.0267, 0.8665], ["H", 0.7005, 0.5722, 0.8365]]}, "structure_after_r2scan": {"lattice_angstrom": [[11.0, 0.0, 0.0], [-5.5, 9.526, 0.0], [0.0, 0.0, 26.631]], "sites_fractional": [["Mo", 0.0849, 0.6798, 0.0646], ["S", 0.7524, 0.347, 0.0062], ["S", 0.7522, 0.3469, 0.1236], ["Mo", 0.2524, 0.0143, 0.0645], ["S", 0.9184, 0.6801, 0.006], ["S", 0.9193, 0.6806, 0.1236], ["Mo", 0.0854, 0.1801, 0.0648], ["S", 0.7529, 0.8471, 0.0056], ["S", 0.7523, 0.8466, 0.1233], ["Mo", 0.2508, 0.5129, 0.0643], ["S", 0.9194, 0.1808, 0.006], ["S", 0.9185, 0.1798, 0.1234], ["Mo", 0.4197, 0.8481, 0.0641], ["S", 0.0837, 0.5136, 0.006], ["S", 0.0853, 0.5139, 0.1235], ["Mo", 0.4192, 0.3471, 0.0649], ["S", 0.0854, 0.0136, 0.006], ["S", 0.0856, 0.0133, 0.1234], ["Mo", 0.5869, 0.6802, 0.0643], ["S", 0.252, 0.346, 0.0061], ["S", 0.2521, 0.3473, 0.1234], ["Mo", 0.7523, 0.0134, 0.0645], ["S", 0.4188, 0.6799, 0.0057], ["S", 0.4198, 0.6807, 0.1218], ["Mo", 0.5856, 0.1805, 0.0649], ["S", 0.2518, 0.847, 0.0057], ["S", 0.2524, 0.847, 0.1223], ["Mo", 0.7524, 0.5134, 0.0649], ["S", 0.4193, 0.1808, 0.006], ["S", 0.4186, 0.1802, 0.1235], ["Mo", 0.9188, 0.8469, 0.0646], ["S", 0.5862, 0.5129, 0.006], ["S", 0.5861, 0.5139, 0.1235], ["Mo", 0.9188, 0.3471, 0.0649], ["S", 0.5864, 0.0148, 0.0058], ["S", 0.5861, 0.0137, 0.1232], ["La", 0.2897, 0.1799, 0.5078], ["La", 0.5444, 0.3632, 0.3007], ["O", 0.4839, 0.466, 0.3759], ["O", 0.1288, 0.3092, 0.7427], ["O", 0.1683, 0.2854, 0.5586], ["O", 0.3989, 0.9517, 0.2275], ["O", 0.7796, 0.843, 0.7059], ["O", 0.1941, 0.4621, 0.904], ["O", 0.6781, 0.1075, 0.6799], ["O", 0.8581, 0.9019, 0.4183], ["O", 0.2704, 0.7278, 0.7394], ["La", 0.7797, 0.597, 0.7072], ["O", 0.9984, 0.4976, 0.5753], ["O", 0.2654, 0.5685, 0.8136], ["La", 0.2905, 0.9295, 0.3708], ["O", 0.6518, 0.0508, 0.3655], ["O", 0.5791, 0.2387, 0.239], ["O", 0.2611, 0.3031, 0.4364], ["Si", 0.3607, 0.663, 0.7675], ["O", 0.8826, 0.0941, 0.3159], ["O", 0.238, 0.7112, 0.5495], ["La", 0.9059, 0.3134, 0.4886], ["Si", 0.8486, 0.3809, 0.6018], ["O", 0.1206, 0.501, 0.4667], ["O", 0.5856, 0.3317, 0.6901], ["Si", 0.2373, 0.5742, 0.4233], ["O", 0.4364, 0.0934, 0.3126], ["La", 0.3913, 0.6056, 0.3151], ["O", 0.1871, 0.6491, 0.6473], ["O", 0.7594, 0.6423, 0.3362], ["Si", 0.5073, 0.3308, 0.742], ["O", 0.0612, 0.5869, 0.8588], ["O", 0.6565, 0.1856, 0.4483], ["O", 0.4747, 0.1997, 0.7787], ["Si", 0.5129, 0.0864, 0.4827], ["O", 0.4616, 0.961, 0.6258], ["Si", 0.2746, 0.3916, 0.7113], ["La", 0.079, 0.2319, 0.3613], ["O", 0.9343, 0.1564, 0.6732], ["Si", 0.6728, 0.7996, 0.6597], ["Si", 0.1342, 0.9095, 0.6195], ["O", 0.6595, 0.8314, 0.3165], ["O", 0.3489, 0.2991, 0.7244], ["O", 0.1966, 0.4877, 0.3701], ["O", 0.0275, 0.3347, 0.8313], ["O", 0.2582, 0.7308, 0.4183], ["O", 0.4146, 0.9553, 0.8225], ["Si", 0.5277, 0.962, 0.6805], ["Si", 0.3037, 0.3963, 0.5923], ["O", 0.1833, 0.8734, 0.6739], ["O", 0.9215, 0.799, 0.766], ["O", 0.5222, 0.9553, 0.503], ["O", 0.8116, 0.2375, 0.5726], ["O", 0.3199, 0.6729, 0.2289], ["Si", 0.869, 0.9165, 0.4814], ["Si", 0.0126, 0.9126, 0.4132], ["Si", 0.9901, 0.2471, 0.7801], ["O", 0.1294, 0.7646, 0.2397], ["La", 0.9362, 0.0942, 0.5934], ["O", 0.3886, 0.586, 0.4376], ["La", 0.4795, 0.8087, 0.5669], ["O", 0.0027, 0.6318, 0.717], ["O", 0.509, 0.1893, 0.5257], ["O", 0.4004, 0.557, 0.5725], ["O", 0.0518, 0.7522, 0.5914], ["Si", 0.4106, 0.4483, 0.431], ["O", 0.0419, 0.947, 0.4767], ["La", 0.7497, 0.8291, 0.8083], ["O", 0.936, 0.0818, 0.7867], ["La", 0.6306, 0.5595, 0.5589], ["O", 0.4151, 0.3373, 0.5839], ["O", 0.3117, 0.7814, 0.309], ["O", 0.8811, 0.0578, 0.5027], ["O", 0.6898, 0.3261, 0.3656], ["La", 0.0375, 0.7721, 0.8333], ["O", 0.4427, 0.9916, 0.7233], ["O", 0.9541, 0.9201, 0.8669], ["Si", 0.1593, 0.7199, 0.6981], ["O", 0.8728, 0.364, 0.6608], ["O", 0.3668, 0.5531, 0.7272], ["O", 0.5233, 0.4552, 0.4728], ["Si", 0.5178, 0.084, 0.2618], ["O", 0.2493, 0.38, 0.6506], ["Si", 0.3835, 0.0287, 0.7748], ["O", 0.8875, 0.2648, 0.401], ["Si", 0.1243, 0.651, 0.5934], ["O", 0.7818, 0.6568, 0.8494], ["O", 0.8697, 0.2656, 0.7505], ["O", 0.8413, 0.808, 0.2551], ["O", 0.8695, 0.513, 0.4743], ["La", 0.7378, 0.5427, 0.4147], ["La", 0.0869, 0.7044, 0.4826], ["La", 0.5058, 0.195, 0.6172], ["O", 0.7329, 0.4292, 0.5954], ["O", 0.5699, 0.5928, 0.2715], ["Si", 0.7218, 0.2088, 0.3905], ["O", 0.5383, 0.8189, 0.6788], ["O", 0.7712, 0.7661, 0.5065], ["O", 0.3701, 0.0428, 0.4495], ["O", 0.1249, 0.0328, 0.3777], ["Si", 0.7155, 0.0057, 0.3166], ["O", 0.2812, 0.3468, 0.2959], ["O", 0.512, 0.7796, 0.7875], ["O", 0.2171, 0.9751, 0.7745], ["Si", 0.1337, 0.494, 0.8521], ["Si", 0.7153, 0.7213, 0.2953], ["La", 0.0465, 0.0082, 0.7256], ["O", 0.6354, 0.0356, 0.2708], ["O", 0.2544, 0.0271, 0.5844], ["O", 0.7139, 0.8872, 0.6065], ["Si", 0.2902, 0.7981, 0.25], ["O", 0.0235, 0.9588, 0.6343], ["O", 0.0126, 0.7677, 0.406], ["Si", 0.8406, 0.2221, 0.692], ["O", 0.6411, 0.6427, 0.6428], ["O", 0.6063, 0.4838, 0.7661], ["H", 0.9199, 0.792, 0.2579], ["H", 0.3522, 0.6753, 0.1949], ["H", 0.2466, 0.3187, 0.262], ["H", 0.1157, 0.7872, 0.2059], ["H", 0.2741, 0.542, 0.9184], ["H", 0.4597, 0.9002, 0.8139], ["H", 0.0081, 0.0212, 0.8659], ["H", 0.7186, 0.5635, 0.8367]]}, "definitions": "The barrier for holes is the channel's valence edge less the insulator's, and that for electrons is the insulator's conduction edge less the channel's. By our own rule, the glass's valence edge passes over one filled level for every 20 anions, which in oxides usually puts it 0.2 to 0.7 eV under the highest, and with nitrogen can put it further. Its conduction edge passes over up to as many empty levels that are spread over fewer than ten atoms.", "run_times": ["r²SCAN and HSE06 on the channel in our DFT code, 2 runs (3 to 12 atoms): 8 to 30 s each on 16 vCPUs (AMD EPYC, Intel Xeon).", "melt, quench and vibrations of the glass with PET-MAD, 6 runs (112 atoms): 1,949 to 2,708 s each on 4 vCPUs (AMD EPYC).", "r²SCAN relaxation of the glass in our DFT code, 6 runs (112 atoms): 209 to 543 s each on 16 vCPUs (AMD EPYC).", "levels of the glass in our DFT code, once with HSE06 and twice with dielectric-dependent PBE0, 6 runs (112 atoms): 307 to 638 s each on 16 vCPUs (AMD EPYC).", "melt and quench of the film with PET-MAD, 16 runs (124 atoms): 899 to 2,274 s each on 4 vCPUs (AMD EPYC, Intel Xeon).", "relaxation of the sheet on the film with PET-MAD and D3, 16 runs (160 atoms): 466 to 1,308 s each on 4 vCPUs (AMD EPYC).", "r²SCAN+rVV10 relaxation of the stack in our DFT code, 16 runs (160 atoms): 60 to 204 s each on 16 vCPUs (AMD EPYC, Intel Xeon)."]}